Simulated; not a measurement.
{"step": "SiClI* → SiI* + Cl*", "face": "CoSi(100)", "about": "Part of a network of reactions for the thermal atomic layer deposition of CoSi on itself. The slab was cut from the crystal at rev-vdW-DF2's lattice (a = 4.419 Å), and is 7.5 Å thick, with its lowest 50% of atoms held and Co and Si outermost. In rev-vdW-DF2 it had the lowest surface energy, by only 1 to 3%, of 29 endings of 6 low-index faces that aren't polar, each in its smallest cell, at chemical potentials midway between those of the film's equilibria with its two neighbouring solids. In rev-vdW-DF2's tests of this slab with Cl, CO and an adatom, a finer k-mesh than the energies' moved an energy of adsorption by up to 0.008 eV (0.5%), a wider cell (where the site was the same) by 0.005 eV (0.3%), and more held layers by 0.01 eV (0.7%), where the percentages are of those energies' mean size. The clean slab has no moment in rev-vdW-DF2, but r²SCAN+rVV10 has a magnetic state that is 20 meV an atom lower, which isn't used.", "method": "Plane-wave PAW DFT in our DFT code. rev-vdW-DF2 made the structures and vibrations, from starts that learned potentials proposed, and r²SCAN+rVV10, optB88-vdW and RPBE are single points on those structures. optB88-vdW is close kin to rev-vdW-DF2, so their agreement shows little, and RPBE has no dispersion, so it binds large fragments too weakly. A star marks what is adsorbed. Each fragment is alone in its cell on a clean face, where a film that grows is crowded and rough. Energies are electronic, with no zero-point energy unless they say so. The slab is Co48Si48, with its lowest 48 atoms held, in a cell of 1.17 nm² by 22.5 Å, with a dipole correction. Its k-mesh is 2×2 shifted for structures and 3×3 for energies, which are extrapolated from a Gaussian smearing of 0.2 eV. Each energy had a search for lower electronic states. rev-vdW-DF2's also tested for a magnet, and the other methods have spin only where it found one. Wavenumbers are with the slab held still, so by the reduced mass the stretch of a bond to one of its atoms is too low, by up to about half where that atom is much the lighter. Reactants and products are each at their lowest found, and apart, from runs that aren't among those timed here. Atoms count as bonded within 1.22 times the sum of their covalent radii plus 0.1 Å, and hollows of different stacking aren't told apart.", "search": "The learned potential PET-MAD began 18 scans and 40 guesses with the bonds half made, and refined the lowest, which it also tried at 24 other places. Another learned potential climbed from 32 copies of the lowest tops. DFT tried 3 of the lowest paths, and a lower one may exist. Moves between sites and conformers are taken to be faster than the step. One calculator jumped between all these structures, which is the likely cause of any warning on its trajectory's energy.", "known_errors": ["Against 15 barriers of small molecules on Ru, Rh, Ir and NiAl, derived from measurements (three are those of functionals that match molecular beams, one of them RPBE), the mean absolute error was 0.41 eV (46% of the mean size) in rev-vdW-DF2, 0.50 (55%) in r²SCAN+rVV10, 0.35 (39%) in optB88-vdW and 0.16 (18%) in RPBE. On average rev-vdW-DF2 put the 7 from the gas 0.56 eV (77%) too low, the 5 splittings on the surface 0.29 eV (31%) too low and the 3 recombinations 0.28 eV (22%) too high. In rev-vdW-DF2, 29 differences between them of over 0.2 eV (0.87 on average) were 58% off, and 86% had the right sign. So rev-vdW-DF2 missed our pass mark (0.2 eV and 25%, with differences under 50% off and 85% right in sign). RPBE met it. Trends between faces are barely tested. No measured case had a halogen, a precursor or a large ligand, or was on Mo or a silicide.", "A random 162 steps were searched again on PET-MAD alone, about three times as hard and from another seed. In rev-vdW-DF2 its top was over 0.1 eV lower (about 14% of a typical barrier) in 24, and that much higher in 11. Only 10 of the lower ones were converged saddles that lead to the products, and those were at most 0.5 eV lower.", "As a test of the program alone, VASP made r²SCAN+rVV10 single points on the same structures for 1099 steps of smaller fragments without spin. Its barriers differed from our DFT code's by a mean 0.004 eV (0.6% of their mean size), and by at most 0.03."], "outcome": "The top is a saddle that was converged on DFT's forces, with a negative curvature along its mode. DFT relaxations from its two sides gave the structures before and after it. Those could stop at 0.05 eV/Å, so either may be a shelf and no true minimum.", "top_above_the_reactants_eV": {"rev-vdW-DF2": 0.25, "r²SCAN+rVV10": 0.28, "optB88-vdW": 0.24, "RPBE": 0.22, "range": "0.06 eV, 24% of their mean size (0.04 eV without RPBE)"}, "reaction_energy_eV": {"rev-vdW-DF2": -0.06, "r²SCAN+rVV10": -0.06, "optB88-vdW": -0.08, "RPBE": -0.13, "range": "0.07 eV, of values near zero (0.02 eV without RPBE)", "signs": "agree"}, "rates": {"about": "By transition-state theory, at kT/h over the highest in free energy of the top and the two sides, with no tunnelling, diffusion or count of equivalent paths. Where two fragments meet, a constant is per site, and is to be multiplied by both coverages. The adsorbate's atoms vibrate harmonically on a rigid slab, with imaginary modes and those under 50 cm⁻¹ raised to that, which understates the entropy of what is loosely bound.", "°C": [200, 300, 400], "forward": {"rev-vdW-DF2_zero_point_change_to_the_top_eV": 0.0, "rev-vdW-DF2_prefactor_over_the_top_at_300_°C_per_s": "2.3e+12", "log10_rate_constant_per_s": {"rev-vdW-DF2": [9.7, 10.2, 10.5], "r²SCAN+rVV10": [9.4, 10.0, 10.3], "optB88-vdW": [9.8, 10.3, 10.6], "RPBE": [10.0, 10.4, 10.7], "range": [0.6, 0.4, 0.4], "range_without_RPBE": [0.4, 0.3, 0.3]}}, "backward": {"rev-vdW-DF2_zero_point_change_to_the_top_eV": 0.0, "rev-vdW-DF2_prefactor_over_the_top_at_300_°C_per_s": "2.3e+12", "log10_rate_constant_per_s": {"rev-vdW-DF2": [9.0, 9.6, 10.0], "r²SCAN+rVV10": [8.7, 9.4, 9.8], "optB88-vdW": [8.9, 9.5, 9.9], "RPBE": [8.6, 9.3, 9.7], "range": [0.4, 0.3, 0.3], "range_without_RPBE": [0.3, 0.2, 0.2]}}}, "in_rev-vdW-DF2": {"apart": {"SiClI*": "Cl to 1 Co; Si to 2 Co and 1 Si; I to 1 Co and 1 Si", "Cl*": "Cl to 1 Co and 1 Si", "SiI*": "Si to 2 Co and 3 Si; I to 1 Co"}, "along_the_path": {"before": {"eV_against_the_top_on_the_structures_mesh": -0.11, "parting_Cl1–Si2_Å": 2.11, "bonded": "Si to 2 Co and 2 Si; I to 1 Co"}, "top": {"eV_against_the_top_on_the_structures_mesh": 0.0, "parting_Cl1–Si2_Å": 2.25, "bonded": "Si to 2 Co and 3 Si; I to 1 Co"}, "after": {"eV_against_the_top_on_the_structures_mesh": -0.11, "parting_Cl1–Si2_Å": 3.02, "bonded": "Cl to 1 Co and 1 Si; Si to 2 Co and 2 Si; I to 1 Co"}}, "at_the_top": {"bonds_to_the_slab_Å": {"Si2–Co(s)": [2.23, 2.35], "Si2–Si(s)": [2.71, 2.73, 2.9], "I3–Co(s)": [2.64]}, "own_bonds_Å": {"Cl1–Si2": 2.25, "Si2–I3": 2.68}, "bader_charge_e": -0.08, "bader_charges_e": {"Cl1": -0.66, "Si2": 0.85, "I3": -0.27}, "work_function_eV": {"clean": 4.79, "with_it": 4.86}, "d_band_centre_of_the_bonded_atoms_when_clean_eV": -1.15, "largest_move_of_a_slab_atom_Å": 0.19, "wavenumbers_cm-1": "55i 45 63 82 98 153 199 287 373", "structure_Å": "Cl1 0.00 0.00 2.40; Si2 -1.83 -0.77 1.34; I3 -3.93 0.39 2.53; Co(s) -2.34 -0.07 -0.84; Si(s) -0.22 -1.07 -0.82; Si(s) -3.96 -1.72 -0.08; Si(s) -0.83 1.57 -0.06; Co(s) -1.78 -2.55 0.01; Co(s) -4.85 0.43 0.06"}}, "run_times": ["a search for a fragment's poses with the learned potential PET-MAD (99 atoms): 865 s on 16 vCPUs (Intel Xeon).", "a search for a step's saddles with the learned potential PET-MAD (99 atoms): 640 s on 16 vCPUs (AMD EPYC).", "rev-vdW-DF2 search for a saddle and its ends in our DFT code, with the learned potential PET-MAD choosing the steps, 2 runs (99 atoms): 343 to 834 s each on 16 vCPUs (AMD EPYC, Intel Xeon).", "rev-vdW-DF2 relaxation of a slab in our DFT code (96 atoms): 26 s on 16 vCPUs (AMD EPYC).", "rev-vdW-DF2 single point on a slab in our DFT code, with a search for lower electronic states, 3 runs (96 to 99 atoms): 20 to 420 s each on 16 vCPUs (AMD EPYC).", "r²SCAN+rVV10 single point on a slab in our DFT code, with a search for lower electronic states, 2 runs (96 to 99 atoms): 140 to 144 s each on 16 vCPUs (AMD EPYC).", "optB88-vdW single point on a slab in our DFT code, with a search for lower electronic states, 2 runs (96 to 99 atoms): 38 to 67 s each on 16 vCPUs (AMD EPYC).", "RPBE single point on a slab in our DFT code, with a search for lower electronic states, 2 runs (96 to 99 atoms): 33 to 72 s each on 16 vCPUs (AMD EPYC, Intel Xeon).", "searches for saddles and their ends with a learned potential, and not DFT (99 atoms): 6 s on one shared H100.", "rev-vdW-DF2 force constants of an adsorbate by finite differences in our DFT code (99 atoms): 234 s on 16 vCPUs (AMD EPYC)."]}